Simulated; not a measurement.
{"formula": "Hf3Zr3Co4", "space_group": "Amm2", "property": "plasma frequency and Fermi velocity", "method": {"name": "r²SCAN", "program": "The DFT code and BoltzTraP2 26.3.1", "known_error": "In our tests on 28 metals, its plasma frequencies missed the measured ones by 13% in the median and were mostly too high, most of all in the magnets Fe and FeSn, at 1.7 and 2.6 times the measured."}, "notes": ["BoltzTraP2 interpolated the bands from 500 irreducible k-points. The sums over the Fermi surface are at 300 K, without spin–orbit coupling. The plasma frequency is Drude's, unscreened. All electrons are taken to have one mean free path λ, which isn't calculated. Correlations that make electrons heavier are left out.", "These are the figures of the magnetic order that is given, and can change much with that order.", "The remaining notes are on the crystal's structure and ground state.", "r²SCAN puts the magnetic metals Cr, Fe and Co too low in energy beside many of their compounds, so one that has been made can seem unstable, most of all where that element is among its competing phases.", "r²SCAN can give a metal moments that are too large, or that the real one lacks, and can choose the wrong order."], "caution": "The crystal's structure or ground state is in some doubt; see the notes after the results.", "structure": {"cell": {"a": 3.263, "b": 10.111, "c": 10.547}, "sites": [["Hf", "2a", 0, 0, 0], ["Hf", "4e", 0.5, 0.2333, 0.4492], ["Zr", "2a", 0, 0, 0.3205], ["Zr", "4d", 0, 0.1686, 0.7093], ["Co", "2b", 0.5, 0, 0.5456], ["Co", "2b", 0.5, 0, 0.8073], ["Co", "4e", 0.5, 0.1321, 0.1635]], "relaxed_in": "r²SCAN", "starting_structure": "a calculated one from the Alexandria database"}, "values": {"plasma_frequency_eV": 2.1, "rms_fermi_velocity_1e5_m_per_s": 1.84, "resistivity_times_mean_free_path_1e-16_ohm_m2": 22.6, "lowest_plasma_frequency_eV": 1.47, "highest_plasma_frequency_eV": 2.8, "resistivity_times_mean_free_path_along_best_axis_1e-16_ohm_m2": 13.5, "resistivity_times_mean_free_path_along_worst_axis_1e-16_ohm_m2": 42.2, "spin_polarisation_of_current_percent": -7}, "ground_state": {"method": "r²SCAN", "program": "dft", "energy_above_hull_meV_per_atom": 168, "magnetic_order": "ferrimagnetic", "kind_of_order_is_decided_in_this_method": false}, "notes_on_the_results": {"notes": ["The plasma frequency is 2.80 eV along a, 1.80 along b and 1.47 along c, with a root mean square of 2.10.", "The resistivity times λ is 13.5 × 10⁻¹⁶ Ω m² along a, 28.8 along b and 42.2 along c, with a harmonic mean of 22.6.", "The mean plasma frequency is 1.43 eV for the majority spin and 1.54 eV for the minority spin, which add in squares. In these sums the two spins have 0.46 and 0.41 states per eV and atom, with root-mean-square velocities of 1.72 and 1.96 × 10⁵ m/s. With one relaxation time, the current's spin polarisation is 7%, in favour of the minority spin.", "The remaining notes are on the crystal's structure and ground state.", "The crystal's relaxation moved far from the starting structure."]}, "run_times": {"this_property": ["r²SCAN single point with band energies, 5 runs (10 atoms, 528 k-points, spin-polarised): from 75 s (bands at 208 k-points) to 3.8 min (bands at 320 k-points) on 16 vCPUs (Intel Xeon), summing to 11 min.", "BoltzTraP2, band interpolation and Boltzmann transport, 3 runs (10 atoms): from 5 s (15 bands, 84 irreducible k-points) to 6 s (16 bands, 500 irreducible k-points) on 4 vCPUs (AMD EPYC), summing to 16 s.", "Together these used 2.9 vCPU-hours."]}}